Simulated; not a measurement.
{"formula": "Sc7Co2Te2", "space_group": "Imm2", "property": "electric field gradients and quadrupole couplings", "method": {"name": "r²SCAN", "program": "dft", "known_error": "In our tests on 74 crystals, none a known magnet or with a U, 83 quadrupole couplings lay typically 10% from the measured ones, but small ones can be far off, and in four salts with nearly degenerate d orbitals Fe's Mössbauer splittings were mostly 1.6 to 3 times too large."}, "notes": ["The gradients are for atoms at rest. Vzz is the tensor's principal value of largest size. A coupling is the size of eQVzz/h, for the isotope's tabulated quadrupole moment Q (Stone, IAEA, INDC(NDS)-0833, 2021). A site's number counts its element's sites in the structure's order.", "Spin–orbit coupling is left out, which can move the gradients at and beside Te. In our tests it moved some heavy elements' by next to nothing, and Bi's in Bi₂Se₃ by over half."], "caution": "Some of these results are doubtful; see the notes after them.", "values": {"sites": {"Sc1": {"Vzz_1e21_V_per_m2": 1.14, "asymmetry": 0.78, "Vzz_axis": "along c (towards a neighbouring Te)", "isotope": "45Sc", "quadrupole_coupling_size_MHz": 6.05, "highest_NQR_line_MHz": 1.21}, "Sc2": {"Vzz_1e21_V_per_m2": 2.34, "asymmetry": 0.43, "Vzz_axis": "along c", "isotope": "45Sc", "quadrupole_coupling_size_MHz": 12.4, "highest_NQR_line_MHz": 2.62}, "Sc3": {"Vzz_1e21_V_per_m2": 2.29, "asymmetry": 0.31, "isotope": "45Sc", "quadrupole_coupling_size_MHz": 12.2, "highest_NQR_line_MHz": 2.58}, "Sc4": {"Vzz_1e21_V_per_m2": 0.97, "asymmetry": 0.14, "isotope": "45Sc", "quadrupole_coupling_size_MHz": 5.19, "highest_NQR_line_MHz": 1.11}, "Co": {"Vzz_1e21_V_per_m2": 6.8, "asymmetry": 0.41, "isotope": "59Co", "quadrupole_coupling_size_MHz": 69.0, "highest_NQR_line_MHz": 14.5}, "Te1": {"Vzz_1e21_V_per_m2": -11.9, "asymmetry": 0.12}, "Te2": {"Vzz_1e21_V_per_m2": -7.22, "asymmetry": 0.55}}}, "structure": {"cell": {"a": 3.646, "b": 14.533, "c": 8.848}, "sites": [["Sc", "2a", 0, 0, 0], ["Sc", "4d", 0, 0.1361, 0.417], ["Sc", "4d", 0, 0.3134, 0.6262], ["Sc", "4d", 0, 0.3501, 0.2702], ["Co", "4d", 0, 0.2369, 0.9354], ["Te", "2a", 0, 0, 0.6654], ["Te", "2b", 0, 0.5, 0.7638]], "relaxed_in": "r²SCAN", "starting_structure": "a calculated one, made by putting other elements into a structure from the Materials Project or the Crystallography Open Database and relaxing it with the learned potential PET-OMat"}, "ground_state": {"method": "r²SCAN", "program": "dft", "energy_above_hull_meV_per_atom": 30, "magnetic_order": "antiferromagnetic"}, "notes_on_the_results": {"notes": ["At Co, Te1 and Te2, a coarser mesh of k-points may change the gradient by up to a quarter, or by 0.04 × 10²¹ V/m² where it is small.", "The gradients are those of the magnetic state, whose order, uneven filling of the orbitals or slight distortion can give a site a gradient or an asymmetry that the structure's symmetry forbids. Where it makes a site's atoms differ, the largest is given. Vzz runs from +2.22 to +2.34 at Sc2, from +2.19 to +2.29 at Sc3, from +0.93 to +0.97 at Sc4 and from +6.40 to +6.80 at Co. An NQR line leaves out the hyperfine field of that order, which would split it.", "The remaining notes are on the crystal's structure and ground state.", "DFT often gives a metal weak moments that the real one lacks, so this one's may not be real.", "In its magnetic order, a distortion shifts atoms by up to 0.02 Å, which is averaged out in the structure that is given."]}, "run_times": {"this_property": ["r²SCAN single point with electric field gradients, with its SCF unconverged, 4 runs (22 atoms, spin-polarised): from 15 min (225 k-points) to 63 min (432 k-points) on 16 vCPUs (AMD EPYC), summing to 2.1 h.", "r²SCAN single point with electric field gradients, 2 runs (22 atoms, spin-polarised): 44 min (432 k-points) and 44 min (225 k-points) on 32 vCPUs (Intel Xeon).", "Together these used 80 vCPU-hours."]}}